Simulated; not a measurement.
{"formula": "BaCuCl3", "space_group": "P2_1/c", "property": "spin–orbit splittings at the band edges", "method": {"name": "r²SCAN with spin–orbit coupling", "program": "dft", "known_error": "In our tests on 11 semiconductors with no atom heavier than tellurium, r²SCAN's split-off energies were typically 5% under the measured ones (in Carrier and Wei, arXiv:cond-mat/0403409), while its gaps are usually too narrow, and its spin splittings have had only one test against measurement (Sakano et al., arXiv:1205.3005)."}, "notes": ["The bands, and so the gap, were made self-consistent with spin–orbit coupling, with no atom moved.", "The crystal has an inversion, which with time reversal keeps every level twofold, so no band's spins are split.", "The remaining notes are on the crystal's structure and ground state.", "r²SCAN binds monovalent Cu in halides too weakly against divalent Cu and the metal, by 0.3 to 0.5 eV for each Cu atom in our tests against measurement. So it makes the real CuCl, CuBr and CuI unstable, and halides with less Cu too stable.", "r²SCAN+rVV10 puts Cu's and Ag's filled d levels too high, so such a compound's gap is typically 1 to 2 eV too narrow, and can close."], "values": {"r²SCAN_gap_without_the_coupling_eV": 3.11, "r²SCAN_gap_with_the_coupling_eV": 3.09, "valence_top_at": "Γ", "conduction_bottom_at": "Γ", "valence_spin_splitting_meV": 0, "valence_spin_splitting_coefficient_α_eV_Å": 0, "conduction_spin_splitting_meV": 0, "conduction_spin_splitting_coefficient_α_eV_Å": 0}, "structure": {"cell": {"a": 6.359, "b": 8.508, "c": 11.396, "beta": 124.07}, "sites": [["Ba", "4e", 0.1753, 0.1137, 0.2482], ["Cu", "4e", 0.145, 0.6209, 0.0629], ["Cl", "4e", 0.0947, 0.1769, 0.9508], ["Cl", "4e", 0.3167, 0.6803, 0.9414], ["Cl", "4e", 0.3442, 0.0328, 0.7488]], "relaxed_in": "r²SCAN+rVV10", "starting_structure": "a calculated one from the Alexandria database"}, "ground_state": {"method": "r²SCAN+rVV10", "program": "dft", "energy_above_hull_meV_per_atom": 28, "magnetic_order": "none"}, "notes_on_the_results": {"notes": ["Without the coupling, neither edge is a threefold level that lies clear of the other bands, so no split-off energy is given."]}, "run_times": {"this_property": ["r²SCAN single point, 2 runs (20 atoms): 11 s (24 k-points) and 24 s (72 k-points) on 4 vCPUs (Intel Xeon 6975P-C).", "r²SCAN single point with band energies, 2 runs (20 atoms, 24 k-points): 19 s (bands at 5 k-points) and 57 s (bands at 56 k-points) on 4 vCPUs.", "r²SCAN+SOC single point with band energies (20 atoms, 24 k-points, with a search for the band edges over many further k-points): 34 s on 16 vCPUs (Intel Xeon).", "Together these used 16 vCPU-minutes."]}}